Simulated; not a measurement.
{"formula": "Y5GaAl2", "space_group": "I4/mcm", "property": "orbital make-up of the electronic states", "method": {"name": "r²SCAN, with Löwdin's projections of the states", "program": "our DFT code", "known_error": "In our tests on 61 crystals, our DFT code and VASP agreed within 0.05 eV on a centre and 1 point on a share nine times in ten, but another choice of orbitals often changes a share by 10 to 60% of itself, and typically moves a centre by 0.1 eV, or by 0.3 for an early metal's d and 0.7 for a metal's p."}, "notes": ["Our DFT code projects the states on free atoms' orbitals, made orthogonal by Löwdin's method, and our own script averages over energy, so counts and shares are approximate.", "A shell's centre is the mean energy of the middle 80% of its filled states, over all its element's atoms, and its marks are the means around their 10% and 90% points. Its count includes its share of the bonds, so a formally empty shell has one too.", "Energies are from the Fermi level, and states are counted down to −17 eV. A shell may have gaps between its marks, so its centre is a mean and needn't be a level. Weight in a distant band can pull a mark far out, and the centre too.", "Densities of states are of both spins, and are converged to about 5%, except beside narrow peaks and in dips. Those at the Fermi level are averaged over about 0.1 eV, so beside a steep edge they take in its tail.", "The rest of the states lies in shells that aren't named, such as most elements' outer s, or in no orbital, as between the atoms. Most metals' empty p shells aren't projected on, so their neighbours' counts and shares take in part of that weight.", "The d shell of Y is wide enough to take in part of the neighbours' states, so its weight in the filled states and at the Fermi level can be too high."], "caution": "The crystal's structure or ground state is in some doubt; see the notes after the results.", "structure": {"cell": {"a": 7.767, "c": 14.192}, "sites": [["Y", "4c", 0, 0, 0], ["Y", "16l", 0.1699, 0.6699, 0.1485], ["Ga", "4a", 0, 0, 0.25], ["Al", "8h", 0.3794, 0.8794, 0]], "relaxed_in": "r²SCAN", "starting_structure": "a calculated one from the Alexandria database"}, "values": {"filled_shells": {"Y 4d": {"electrons_per_atom": 1.9, "centre_eV": -1.4, "lower_mark_eV": -4.4, "upper_mark_eV": -0.3}, "Ga 4s": {"electrons_per_atom": 1.2, "centre_eV": -5.98, "lower_mark_eV": -6.5, "upper_mark_eV": -4.5}, "Ga 4p": {"electrons_per_atom": 2.7, "centre_eV": -1.39, "lower_mark_eV": -2.9, "upper_mark_eV": -0.5}, "Al 3p": {"electrons_per_atom": 2.5, "centre_eV": -1.66, "lower_mark_eV": -4.1, "upper_mark_eV": -0.5}}, "states_at_the_fermi_level_per_eV_per_atom": 0.68, "mean_states_per_eV_per_atom_in_ranges_from_the_fermi_level": {"−1.5 to 0 eV": 0.93, "−0.3 to 0 eV": 0.53, "0 to 0.3 eV": 0.85, "0 to 1.5 eV": 0.96}, "shares_at_the_fermi_level_percent": {"Y 4d": 75, "Al 3p": 13, "Ga 4p": 4, "the rest": 8}, "states_at_the_fermi_level_per_eV_per_atom_of_its_element": {"Y 4d": 0.81, "Ga 4s": 0.01, "Ga 4p": 0.2, "Al 3p": 0.36}}, "ground_state": {"method": "r²SCAN", "program": "our DFT code", "energy_above_hull_meV_per_atom": 26, "magnetic_order": "ferromagnetic", "kind_of_order_is_decided_in_this_method": false}, "notes_on_the_results": {"notes": ["Within 1.5 eV of the Fermi level the density of states, per eV and atom and averaged over about 0.1 eV, is highest (1.50) at +0.55 eV. It stays above half of that from +0.08 to +1.08 eV. Within 1.5 eV of the Fermi level it is lowest (0.29) at the upper end of that range.", "The remaining notes are on the crystal's structure and ground state.", "The magnetic order is undecided, since a rougher run with opposed spins, which are slight within the atomic spheres, ended near or below parallel spins and wasn't followed up. DFT often gives a metal weak moments that the real one lacks, so this one's may not be real."]}, "run_times": {"this_property": ["Our DFT code, r²SCAN single point with density of states, 2 runs (16 atoms, 5×5×5 k-mesh, 10×10×10 k-mesh for the density of states, spin-polarised): 1.8 to 2.6 min each on 16 vCPUs."]}}